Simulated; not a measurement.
{"formula": "C10H24Ga2I6P2", "space_group": "P-1", "property": "band gap", "method": {"name": "HSE06, without phonons or spin–orbit coupling, but for the values that name the coupling", "program": "dft", "known_error": "In our tests on crystals of molecules or rare-gas atoms, HSE06's gap was 2 to 4.6 eV narrower than our G₀W₀'s and 3.8 narrower than one measured band gap, though 0.3 above one edge of absorption."}, "notes": ["HSE06's band edges were sought on its k-mesh, at points where the ground state's bands lie at or near their edges, and where its own levels pointed to a narrower gap. So a place that symmetry doesn't fix is usually taken from those bands, and is only rough.", "The change that spin–orbit coupling makes to the gap is from HSE06 made self-consistent with it.", "Coordinates of k are in the reciprocal axes of the conventional cell."], "values": {"band_gap_eV": 4.27, "gap_type": "indirect", "valence_top_at": "near k = (−0.33, 0.4, 0.1)", "conduction_bottom_at": "zone-boundary point k = (0, 0, 0.5)", "least_direct_gap_eV": 4.34, "least_direct_gap_at": "near k = (0.38, 0.03, 0.24)", "band_gap_with_spin_orbit_eV": 4.06, "gap_type_with_spin_orbit": "direct, or nearly so", "least_direct_gap_with_spin_orbit_eV": 4.06}, "structure": {"cell": {"a": 7.729, "b": 7.762, "c": 10.901, "alpha": 87.05, "beta": 83, "gamma": 81.07}, "sites": [["Ga", "2i", 0.2149, 0.3312, 0.2378], ["C", "2i", 0.3002, 0.8916, 0.7087], ["C", "2i", 0.3272, 0.7764, 0.8245], ["C", "2i", 0.4145, 0.6975, 0.354], ["C", "2i", 0.4524, 0.4661, 0.6758], ["C", "2i", 0.4805, 0.4546, 0.9435], ["P", "2i", 0.5004, 0.4101, 0.1985], ["H", "2i", 0.2043, 1.007, 0.7331], ["H", "2i", 0.2058, 0.7267, 0.8626], ["H", "2i", 0.2483, 0.8248, 0.6388], ["H", "2i", 0.2835, 0.6662, 0.3872], ["H", "2i", 0.3187, 0.4352, 0.6996], ["H", "2i", 0.3652, 0.8515, 0.8965], ["H", "2i", 0.3462, 0.4224, 0.9555], ["H", "2i", 0.4227, 0.9354, 0.6673], ["H", "2i", 0.4017, 0.7871, 0.274], ["H", "2i", 0.4282, 0.6667, 0.0729], ["H", "2i", 0.4588, 0.7673, 0.4259], ["H", "2i", 0.4481, 0.5576, 0.5961], ["I", "2i", 0.0205, 0.6068, 0.1684], ["I", "2i", 0.1539, 0.2433, 0.4637], ["I", "2i", 0.207, 0.0779, 0.0994]], "relaxed_in": "r²SCAN+rVV10", "starting_structure": "a measured one from the Crystallography Open Database"}, "ground_state": {"method": "r²SCAN+rVV10", "program": "dft", "energy_above_hull_meV_per_atom": 7, "band_gap_eV": 3.6, "band_gap_with_spin_orbit_eV": 3.42, "magnetic_order": "none"}, "run_times": {"this_property": ["HSE06 single point with band energies (44 atoms, 12 k-points, bands at 9 k-points): 20 s on 32 vCPUs (Intel Xeon).", "HSE06 single point with band energies (44 atoms, 8 k-points, bands at 3 k-points): 39 s on 16 vCPUs (Intel Xeon).", "HSE06+SOC single point with band energies (44 atoms, 8 k-points, bands at 3 k-points): 3.1 min on 32 vCPUs (Intel Xeon).", "Together these used 2.0 vCPU-hours."]}}